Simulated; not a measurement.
{"series": "Rh(CH2CHCCH2)(Cp)* (Cp is cyclopentadienyl, C5H5), on the clean faces of conductors", "what_changes": "the face", "about": "These values are gathered from the members' own records, and the series may have further members that aren't given here. A pair of members is compared in the methods that have both. The methods disagree on it if two put it in opposite orders, each by more than any stated margin, and it's otherwise too close to tell if one is within that margin. Signs are counted likewise. A percentage is null where the mean size is within the margin. Agreement between methods doesn't show that they're right.", "quantities": [{"quantity": "the energy of Rh(solid) + 9 CH4(g) → Rh(CH2CHCCH2)(Cp)* + 13 H2(g), in eV", "methods_and_checks": ["Plane-wave PAW DFT. rev-vdW-DF2 made the structures and vibrations, from starts that learned potentials proposed, and r²SCAN+rVV10, optB88-vdW and RPBE are single points on those structures. optB88-vdW is close kin to rev-vdW-DF2, so their agreement shows little, and RPBE has no dispersion, so it binds large fragments too weakly. A star marks what is adsorbed. Each fragment is alone in its cell on a clean face, where a film that grows is crowded and rough. Energies are electronic, with no zero-point energy unless they say so. Against 9 binding energies of H, O and small molecules on Ru, Rh and Ir, derived from measurements, the mean absolute error was 0.33 eV (29% of the mean size) in rev-vdW-DF2, 0.49 (43%) in r²SCAN+rVV10, 0.33 (29%) in optB88-vdW and 0.29 (25%) in RPBE. In rev-vdW-DF2, all of them were too strong. RPBE's error is mostly that of NH₃ and two alkanes, which it binds too weakly or not at all. In rev-vdW-DF2, 7 differences between them of over 0.2 eV (0.61 on average) were 25% off, and 100% had the right sign. So rev-vdW-DF2 missed our pass mark (0.2 eV and 25%, with differences under 50% off and 85% right in sign). Trends between faces are barely tested. No measured case had a halogen, a precursor or a large ligand, or was on Mo or a compound. In all 26 whole reactions that were checked against tabulated enthalpies (of metal halides, carbonyls and RuO₄), all four methods put the way from the gaseous precursor to the film too far uphill, by a mean 1.6 to 1.9 eV a molecule (47% to 57% of the mean size). Their spread doesn't show this error, and how it's shared among the steps is unknown."], "members": [{"member": "Rh(111)", "rev-vdW-DF2": 7.96, "r²SCAN+rVV10": 8.83, "optB88-vdW": 7.97, "RPBE": 10.96}, {"member": "Rh(211)", "rev-vdW-DF2": 6.85, "r²SCAN+rVV10": 7.57, "optB88-vdW": 7.0, "RPBE": 10.26}], "agreement": {"margin": 0.05, "all methods but RPBE": {"on_each_member's_sign": {"agree": 2, "disagree": 0}, "on_each_pair's_order": {"agree": 1, "disagree": 0}}, "all methods": {"on_each_member's_sign": {"agree": 2, "disagree": 0}, "on_each_pair's_order": {"agree": 1, "disagree": 0}}, "r²SCAN+rVV10 against rev-vdW-DF2": {"on_each_member's_sign": {"agree": 2, "disagree": 0}, "on_each_pair's_order": {"agree": 1, "disagree": 0}, "mean_difference": 0.795, "mean_absolute_difference_as_percent_of_the_mean_size": 10.7, "mean_absolute_difference_in_changes_between_members_as_percent_of_their_mean_size": 13.5}, "optB88-vdW against rev-vdW-DF2": {"on_each_member's_sign": {"agree": 2, "disagree": 0}, "on_each_pair's_order": {"agree": 1, "disagree": 0}, "mean_difference": 0.08, "mean_absolute_difference_as_percent_of_the_mean_size": 1.1, "mean_absolute_difference_in_changes_between_members_as_percent_of_their_mean_size": 12.6}, "RPBE against rev-vdW-DF2": {"on_each_member's_sign": {"agree": 2, "disagree": 0}, "on_each_pair's_order": {"agree": 1, "disagree": 0}, "mean_difference": 3.21, "mean_absolute_difference_as_percent_of_the_mean_size": 43.3, "mean_absolute_difference_in_changes_between_members_as_percent_of_their_mean_size": 36.9}}}]}